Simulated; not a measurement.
{"material": "amorphous Hf₄₇Zr₃₁Ti₂₂ oxide", "family": "amorphous high-κ oxides", "design": {"base": "Hf", "second": "Ti", "second_percent": 22, "third": "Zr", "third_percent": 31, "fourth": null, "fourth_percent": 0, "nitrogen": 0}, "nominal_atomic_percent": {"Hf": 15.67, "O": 66.67, "Ti": 7.33, "Zr": 10.33}, "method": "One cell of this glass, which learned potentials quenched from the melt and DFT then relaxed. One cell's values scatter about the glass's. Springs kept the hot anions from pairing. So fast a quench leaves more disorder than a real glass has, and the composition may really crystallise or unmix. VASP then calculated the cells in r²SCAN+rVV10 at one k-point, without spin. A cell counts as relaxed if no force is over 0.15 eV/Å. A learned potential proposes how the ions follow a strain or a field, and directions in which it slides are pinned. That can leave one cell's modulus a fifth too high. The moduli are Voigt's averages, an upper bound. Neighbours are counted within 1.32 times the cation's usual distance to its three nearest anions, and their means are over the cations. The mean bond length averages each kind of bond's median. The formation energy is from the elements' crystals and molecules, whose runs had their own cutoff and k-meshes, with no correction. The electrons' responses are plain r²SCAN's. The spectrum is of independent electrons on a finer mesh, with the empty bands raised by HSE06's shift. Tauc's line is fitted where α is 30,000 to 200,000 per cm, and no gap is given where it ends well below the cells' lowest transitions. The index is at 633 nm, from ε∞ in a finite field, with that spectrum's dispersion.", "check_against_measurements": {"summary": "Against measurements on dense films and bulk glasses of oxides and oxynitrides, this method's mean error, and its root-mean-square error in a change, were: density 1% low and 5% (45 cases); Young's modulus 18% low and 21% (29 cases); index 1% high and 3% (34 cases); dielectric constant κ 3% low and 37% (76 cases); Tauc gap 13% low and 23% (31 cases, and 1 with no value). Over amorphous materials of all sorts, they were 1% high and 2% for 50 bond lengths, and 1% high and 13% for 53 coordination numbers. No formation energy or thermal conductivity was compared.", "properties": {"density": {"bar": "met", "least_change_taken_as_resolved": "12%"}, "Young's modulus": {"bar": "missed, with an error in a change of 21% (23% among films), against a bar of 11% and 64% for predicting no change", "least_change_taken_as_resolved": "26%"}, "refractive index": {"bar": "missed, with an error in a change of 4.1% among films, against a bar of 3.5% and 19% for predicting no change", "least_change_taken_as_resolved": "7%"}, "dielectric constant κ": {"bar": "missed, with an error in a change of 37% (45% among films), against a bar of 15% and 90% for predicting no change", "least_change_taken_as_resolved": "57%"}, "Tauc gap": {"bar": "missed, with an error in a change of 23%, against a bar of 9% and 39% for predicting no change", "least_change_taken_as_resolved": "26%"}, "mean bond length": {"bar": "missed, with an error in a change of 2.7% among films, against a bar of 2% and 22% for predicting no change", "least_change_taken_as_resolved": "4%"}, "mean coordination number": {"bar": "missed, with an error in a change of 13% (15% among films), against a bar of 10% and 69% for predicting no change", "least_change_taken_as_resolved": "17%"}}}, "known_limit": "In the comparison with measurements, five of nine films with much La or Zr had a calculated κ of 1.6 to 1.8 times the measured one, though two of LaLuO₃ had a third too little. So a rise in κ that comes from adding either may not be real.", "atoms_in_the_cell": {"Hf": 16, "O": 68, "Ti": 7, "Zr": 11}, "density_g_per_cm3": 7.325, "youngs_modulus_gpa": 149.73, "mean_coordination": 6.5, "mean_bond_length_angstrom": 2.091, "formation_energy_ev_per_atom": -3.638, "bulk_modulus_gpa": 148.014, "shear_modulus_gpa": 56.23, "failures": [], "structure_from_the_learned_potential": {"cubic_cell_side_angstrom": 10.637, "positions_angstrom": {"Hf": [[7.658, 6.671, 5.198], [4.926, 4.071, 4.839], [9.239, 9.437, 6.906], [7.618, 3.77, 3.003], [7.813, 4.068, 7.385], [6.68, 9.27, 10.519], [1.472, 9.302, 4.137], [5.753, 3.258, 10.268], [9.227, 3.674, 0.122], [0.536, 1.161, 6.14], [4.919, 6.067, 9.102], [3.808, 10.626, 9.315], [6.255, 1.114, 1.956], [10.105, 4.057, 4.873], [5.964, 8.903, 6.853], [0.283, 6.965, 6.238]], "O": [[6.605, 9.685, 1.949], [3.655, 5.64, 4.24], [8.491, 8.612, 0.737], [3.681, 4.173, 9.358], [6.081, 7.326, 10.269], [1.523, 7.358, 4.704], [2.55, 9.087, 9.469], [10.392, 8.115, 8.129], [9.771, 3.016, 6.716], [5.322, 5.055, 0.421], [7.286, 7.462, 3.214], [7.387, 9.669, 4.362], [1.741, 2.623, 7.185], [2.382, 1.286, 9.698], [3.526, 8.975, 4.841], [2.117, 0.574, 4.802], [5.71, 9.851, 8.662], [5.486, 10.419, 5.446], [5.617, 7.59, 5.195], [9.189, 4.624, 8.884], [9.561, 3.439, 2.331], [0.705, 5.018, 3.408], [1.661, 1.236, 1.996], [3.146, 6.695, 9.953], [10.409, 10.135, 3.241], [3.445, 0.188, 7.264], [4.709, 7.411, 7.58], [2.187, 9.08, 2.296], [2.488, 6.176, 1.66], [5.073, 1.844, 8.811], [0.613, 7.639, 10.504], [8.365, 9.708, 9.068], [0.165, 10.184, 10.59], [1.231, 5.683, 8.758], [7.431, 10.445, 6.884], [8.359, 2.981, 4.703], [2.103, 7.424, 7.122], [6.726, 0.688, 10.599], [9.317, 0.531, 5.638], [0.562, 9.672, 6.088], [6.171, 2.407, 3.717], [9.4, 7.996, 5.294], [6.641, 4.945, 5.797], [7.039, 2.25, 6.858], [8.789, 5.393, 3.865], [9.855, 1.765, 0.468], [8.23, 0.918, 2.809], [7.698, 2.756, 9.328], [4.547, 9.641, 0.321], [4.003, 4.739, 6.624], [10.014, 7.516, 2.562], [5.988, 5.002, 3.161], [4.758, 7.686, 2.203], [9.094, 5.569, 6.387], [4.643, 2.118, 0.994], [8.15, 5.376, 1.33], [4.526, 0.439, 3.023], [2.468, 3.656, 1.457], [6.212, 4.63, 8.57], [7.144, 2.969, 1.166], [4.415, 2.283, 5.854], [10.502, 0.719, 8.133], [7.607, 7.866, 6.962], [0.021, 5.131, 0.676], [0.883, 5.039, 6.078], [0.624, 3.224, 9.742], [0.318, 2.298, 4.366], [3.39, 3.218, 3.643]], "Ti": [[2.459, 4.875, 2.95], [9.904, 5.816, 2.261], [3.247, 1.946, 2.286], [0.556, 1.192, 9.76], [9.851, 8.821, 10.084], [3.8, 0.523, 5.56], [1.601, 7.585, 8.953]], "Zr": [[3.507, 7.04, 5.715], [7.464, 1.102, 5.105], [1.991, 4.96, 10.618], [3.631, 3.012, 7.643], [8.648, 9.116, 2.839], [7.086, 0.975, 8.537], [6.295, 6.359, 1.655], [0.316, 4.109, 7.929], [10.32, 1.475, 2.518], [5.449, 9.069, 3.64], [3.151, 8.199, 0.943]]}}, "structure_relaxed_by_dft": {"cubic_cell_side_angstrom": 10.619, "positions_angstrom": {"Hf": [[7.634, 6.647, 5.175], [4.922, 4.049, 4.827], [9.208, 9.413, 6.884], [7.603, 3.758, 2.997], [7.808, 4.063, 7.372], [6.677, 9.254, 10.494], [1.46, 9.277, 4.126], [5.738, 3.251, 10.245], [9.197, 3.671, 0.118], [0.535, 1.159, 6.136], [4.913, 6.058, 9.093], [3.813, 10.618, 9.315], [6.249, 1.107, 1.943], [10.09, 4.051, 4.862], [5.952, 8.882, 6.842], [0.273, 6.953, 6.227]], "O": [[6.609, 9.666, 1.937], [3.651, 5.623, 4.225], [8.483, 8.583, 0.729], [3.68, 4.161, 9.345], [6.076, 7.315, 10.247], [1.52, 7.333, 4.699], [2.547, 9.086, 9.464], [10.368, 8.097, 8.109], [9.746, 3.013, 6.718], [5.305, 5.046, 0.43], [7.27, 7.449, 3.213], [7.366, 9.66, 4.354], [1.733, 2.614, 7.166], [2.395, 1.311, 9.68], [3.507, 8.96, 4.827], [2.104, 0.565, 4.79], [5.697, 9.834, 8.65], [5.463, 10.387, 5.45], [5.604, 7.575, 5.184], [9.177, 4.642, 8.873], [9.547, 3.444, 2.328], [0.704, 5.004, 3.403], [1.653, 1.229, 1.985], [3.142, 6.688, 9.925], [10.382, 10.121, 3.239], [3.422, 0.206, 7.262], [4.7, 7.392, 7.569], [2.178, 9.07, 2.287], [2.485, 6.164, 1.655], [5.072, 1.843, 8.788], [0.619, 7.63, 10.487], [8.348, 9.687, 9.046], [0.158, 10.168, 10.577], [1.225, 5.683, 8.751], [7.407, 10.419, 6.869], [8.35, 2.973, 4.695], [2.097, 7.419, 7.111], [6.714, 0.693, 10.575], [9.295, 0.542, 5.654], [0.555, 9.646, 6.078], [6.148, 2.407, 3.714], [9.381, 7.978, 5.264], [6.631, 4.926, 5.786], [7.02, 2.249, 6.847], [8.774, 5.383, 3.857], [9.828, 1.766, 0.474], [8.202, 0.945, 2.809], [7.701, 2.762, 9.307], [4.549, 9.636, 0.332], [3.999, 4.727, 6.605], [10.007, 7.503, 2.562], [5.983, 4.999, 3.168], [4.75, 7.673, 2.196], [9.081, 5.557, 6.369], [4.632, 2.108, 0.979], [8.14, 5.358, 1.327], [4.527, 0.432, 3.013], [2.464, 3.643, 1.455], [6.197, 4.613, 8.554], [7.13, 2.964, 1.157], [4.404, 2.269, 5.842], [10.492, 0.731, 8.14], [7.601, 7.848, 6.938], [0.021, 5.129, 0.669], [0.886, 5.03, 6.076], [0.622, 3.22, 9.738], [0.323, 2.292, 4.368], [3.392, 3.207, 3.632]], "Ti": [[2.458, 4.863, 2.943], [9.897, 5.801, 2.252], [3.243, 1.939, 2.273], [0.566, 1.195, 9.764], [9.839, 8.794, 10.062], [3.781, 0.51, 5.551], [1.607, 7.584, 8.921]], "Zr": [[3.502, 7.021, 5.698], [7.44, 1.105, 5.105], [1.989, 4.948, 10.593], [3.626, 2.995, 7.63], [8.633, 9.088, 2.833], [7.091, 0.975, 8.523], [6.282, 6.347, 1.65], [0.319, 4.102, 7.918], [10.295, 1.476, 2.52], [5.441, 9.056, 3.627], [3.142, 8.185, 0.933]]}}, "run_times": ["melt and quench on the learned potential PET-MAD-S 1.6 (with VASP's single points, to correct its pressure), 6 runs (99 to 102 atoms): 7,498 to 9,341 s each on 4 vCPUs (AMD EPYC).", "r²SCAN+rVV10 relaxation in VASP, 6 runs (99 to 102 atoms): 521 to 7,362 s each on 16 vCPUs (AMD EPYC, Intel Xeon).", "r²SCAN response to a field in VASP, 4 runs (99 to 102 atoms): 1,019 to 2,091 s each on 16 vCPUs (AMD EPYC, Intel Xeon).", "r²SCAN+rVV10 force constants in VASP, 4 runs (99 to 102 atoms): 633 to 1,282 s each on 16 vCPUs (AMD EPYC, Intel Xeon).", "r²SCAN+rVV10 elastic constants in VASP, 6 runs (99 to 102 atoms): 1,131 to 3,731 s each on 16 vCPUs (AMD EPYC, Intel Xeon).", "HSE06 levels in VASP, 4 runs (99 to 102 atoms): 181 to 381 s each on 16 vCPUs (AMD EPYC, Intel Xeon).", "r²SCAN optical spectrum in VASP, 4 runs (99 to 102 atoms): 886 to 1,163 s each on 16 vCPUs (AMD EPYC, Intel Xeon)."]}